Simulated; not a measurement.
{"formula": "Zn2GeTe4", "space_group": "I-42m", "property": "refractive index and optical absorption", "method": {"name": "r²SCAN+rVV10 by independent particles, moved to HSE06's gap, without excitons, local fields, phonons or spin–orbit coupling", "program": "dft", "known_error": "In our tests on 54 crystals with direct gaps over 1.2 eV, it missed the refractive index measured below the gap by 3% on average, while Abbe numbers were about a quarter too high, and absorption near the edge was often only half the measured."}, "notes": ["The onsets share the error of HSE06's gap. In our tests on 150 semiconductors to which it gave 1 to 4 eV, HSE06 missed the measured gap by 0.3 eV on average, and was up to about 1 eV too narrow in ionic ones.", "The remaining notes are on the crystal's structure and ground state.", "Without spin–orbit coupling, a narrow gap in r²SCAN+rVV10 of a compound of Sb, Te, Hg or Tl can be too wide as well as too narrow.", "With spin–orbit coupling a gap in r²SCAN+rVV10 is usually too narrow, so it needn't be nearer the real one than the gap without."], "caution": "Some of these results are doubtful; see the notes after them.", "values": {"refractive_index_at_long_wavelengths": 3.05, "electronic_permittivity": 9.28, "refractive_index_at_589_nm": 3.89, "refractive_index_at_589_nm_by_polarisation": {"across c": 3.97, "along c": 3.73}, "birefringence_at_long_wavelengths": 0.013, "birefringence_at_589_nm": 0.242, "abbe_number": null, "onset_of_direct_absorption_at_1_per_μm_eV": 1.67, "onset_above_band_gap_eV": 0.55, "onset_of_direct_absorption_at_10_per_μm_eV": 1.9, "direct_absorption_at_589_nm_per_μm": 19, "efficiency_of_an_ideal_solar_cell_0.5_μm_thick_by_direct_absorption_percent": 17.7}, "structure": {"cell": {"a": 6.056, "c": 11.534}, "sites": [["Zn", "4d", 0, 0.5, 0.25], ["Ge", "2a", 0, 0, 0], ["Te", "8i", 0.2398, 0.2398, 0.3828]], "relaxed_in": "r²SCAN+rVV10", "starting_structure": "a calculated one, made by putting other elements into a structure from the Materials Project or the Crystallography Open Database and relaxing it with the learned potential PET-OMat"}, "ground_state": {"method": "r²SCAN+rVV10", "program": "dft", "energy_above_hull_meV_per_atom": 17, "magnetic_order": "none"}, "notes_on_the_results": {"notes": ["Every transition is moved up by 0.43 eV, which makes the least direct gap 1.62 eV, as in HSE06. The band gap in HSE06 is 1.12 eV, and without phonons nothing is absorbed between the two.", "The transition across r²SCAN+rVV10's least direct gap, at Γ, is allowed: its Kane energy 2|p|²/m is 1.14 eV, as a mean over polarisations (0.00 across c and 3.4 along c). Another strong transition lies only 0.05 eV higher, and isn't counted.", "The polarisations' onsets lie close together: their spread, from where one reaches 1 per μm to where all do, is 0.03 eV.", "Up to 9 eV, the mean ε₂, smoothed, has peaks of 7.2 at 2.2 eV and 15 at 4.7 eV.", "Light of 589 nm lies above the direct gap, so the index there is the real part of a complex one, which we haven't tested and which can change fast with the wavelength. The mean index doesn't rise from 656 nm to 486, where it is 3.81 and 2.92, so it has no Abbe number.", "Sunlight (AM1.5G) offers 43.8 mA/cm² above the band gap of 1.12 eV, of which a film 500 nm thick on a mirror, with no reflection at its front, absorbs 23.6 by direct transitions. With only the radiative loss of a perfect absorber with that gap, a film's efficiency would be 17.7%. With so indirect a gap a real film also absorbs with a phonon's help, as silicon does, and could be far more efficient.", "Spin–orbit coupling, which is left out, narrows the least direct gap by 0.30 eV, and may move the onsets by as much. A solar cell's efficiency could be far from this one."]}, "run_times": {"this_property": ["HSE06 single point with band energies (7 atoms, 75 k-points, bands at 3 k-points): 41 s on 16 vCPUs (Intel Xeon).", "r²SCAN+rVV10 single point with independent-particle optics, 2 runs (7 atoms, 147 k-points): 32 s (1 k-point for the optics, 12 empty bands) and 2.6 min (38 empty bands) on 4 vCPUs (AMD EPYC).", "Together these used 24 vCPU-minutes."]}}